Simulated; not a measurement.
{"formula": "V2Mo2Al", "space_group": "C2/m", "property": "magnetic moments under pressure", "method": {"name": "r²SCAN, from cells of slightly less and more volume with the shape and atoms relaxed, at 0 K", "program": "dft", "known_error": "In our tests of r²SCAN on three strongly magnetic metals, the net moment's fall with pressure was within 12% of the measured one in two of them, but three times too small in YFe₂, and in 29 crystals whose d ln m/d ln V was 1 or more, another meta-GGA found no magnetic order in half, and typically differed by a factor of two in the rest."}, "caution": "The crystal's structure or ground state is in some doubt; see the notes after the results.", "structure": {"cell": {"a": 9.177, "b": 4.339, "c": 7.617, "beta": 106.61}, "sites": [["V", "4i", 0.0617, 0, 0.3492], ["V", "4i", 0.1424, 0, 0.0439], ["Mo", "4i", 0.3565, 0, 0.4521], ["Mo", "4i", 0.4386, 0, 0.144], ["Al", "4i", 0.2506, 0, 0.7528]], "relaxed_in": "r²SCAN", "starting_structure": "a calculated one from the Alexandria database"}, "values": {"log_moment_slope_with_log_volume": null, "hydrostatic_bulk_modulus_GPa": 191}, "ground_state": {"method": "r²SCAN", "program": "dft", "energy_above_hull_meV_per_atom": 85, "magnetic_order": "antiferromagnetic", "kind_of_order_is_decided_in_this_method": false}, "notes_on_the_results": {"notes": ["With 2% less and more volume (steps of 0.02 in ln V), and the shape and atoms relaxed, in the same magnetic order, the pressure changes by +4.03 and −3.60 GPa, which is a bulk modulus of 191 GPa. Each 1% of volume changes a by 0.36%, b by 0.30% and c by 0.33%, and the angles too.", "The moments are lost when squeezed, so no slope is given. From the squeezed cell to the stretched one, the integral of the spin density's size is 0.000, 0.162 and 0.266 μB per atom.", "The remaining notes are on the crystal's structure and ground state.", "The magnetic order is undecided, since the lowest states are too close to rank with confidence. DFT often gives a metal weak moments that the real one lacks, so this one's may not be real."]}, "run_times": {"this_property": ["r²SCAN relaxation in a fixed cell, 11 runs (10 atoms, 576 k-points, spin-polarised): from 92 s to 8.7 min (both of those: 5 steps) on 16 vCPUs, summing to 39 min."]}}